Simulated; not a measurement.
{"formula": "Ba", "space_group": "Im-3m", "property": "relaxed structure and ground state", "method": {"name": "vdW-DF2", "program": "VASP 6.6.1", "in_general": "The crystal is relaxed with density functional theory in VASP, a plane-wave PAW code, using vdW-DF2, a nonlocal van der Waals functional, with spin. DFT starts from a learned potential's guess (PET-MAD or PET-OMat) where that lies near the starting structure, and from the starting structure too where the guess goes far. A few collinear magnetic orders are tried wherever a moment survives, and the relaxation keeps the starting symmetry unless such an order lowers it. All this is at 0 K, for perfectly ordered crystals, without zero-point energy, spin–orbit coupling or a Hubbard U. VASP gives the energies, forces and stresses, and our own optimiser moves the atoms and the cell, with the stress corrected for the finite cutoff."}, "values": {"volume_Å3_per_atom": 64.25, "density_g_per_cm3": 3.55, "formation_energy_eV_per_atom": 0.0, "band_gap_eV": 0.0, "magnetic_order": "none"}, "structure": {"cell": {"a": 5.046}, "sites": [["Ba", "2a", 0, 0, 0]], "relaxed_in": "vdW-DF2", "starting_structure": "a measured one from the Crystallography Open Database", "before_relaxation": {"space_group": "Im-3m", "cell": {"a": 5.025}, "sites": [["Ba", "2a", 0, 0, 0]]}}, "measured": ["Measured at 300 K: a = 5.025 Å (Wyckoff, Crystal Structures, volume 1, 1963; COD 9008529). The relaxed volume is 1.3% larger."], "notes_on_the_results": {"notes": ["Relaxed Ba: space group Im-3m, 1 atom in the primitive cell, 64.25 Å³ per atom, 3.55 g/cm³", "Neighbours: Ba has 14 Ba (8 at 4.37 and 6 at 5.05 Å).", "Formation energy: 0.000 eV per atom, from bcc Ba (space group Im-3m).", "Magnetism: no moments survive from a start with parallel spins.", "Band gap (vdW-DF2): none, so it is a metal. The density of states at the Fermi level, averaged over about 0.1 eV, is 1.27 per eV per atom."]}, "run_times": {"this_calculation": ["VASP, vdW-DF2 single point (1 atom, 4×4×4 k-mesh, spin-polarised, light settings): 33 s on 16 vCPUs (AMD EPYC).", "The learned potential PET-OMat, finite-difference Hessian to precondition DFT's relaxation, 2 runs (1 atom): 7 to 8 s each on 4 vCPUs (AMD EPYC).", "VASP, vdW-DF2 relaxation, 2 runs (1 atom): 45 s (12×12×12 k-mesh, 3 steps) and 51 s (9×9×9 k-mesh, 4 steps) on 16 vCPUs (AMD EPYC).", "VASP, vdW-DF2 single point with band energies (1 atom, 9×9×9 k-mesh, bands at 72 k-points): 16 s on 16 vCPUs (AMD EPYC).", "Together these used 40 vCPU-minutes."]}}